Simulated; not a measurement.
{"formula": "ErFe5P3", "space_group": "Pnma", "property": "Bader charges", "method": {"name": "r²SCAN, with Bader's analysis of the density", "program": "our DFT code", "known_error": "In our tests on ten compounds of lanthanides with 4f in the core, our DFT code's charge on the lanthanide was 0.03 to 0.08 e higher than VASP's, and no other element's differed by more."}, "notes": ["Sites are numbered by element in the order of the structure's list, and are given only where an element's atoms differ by 0.05 e or more.", "A Bader charge is not an oxidation state: in a salt it's usually smaller, and in an alloy it also counts how the atoms share the space.", "Our own script averages the atoms' charges, and gives any maximum of the density on a bond between two like atoms of a non-metal or metalloid to those atoms.", "Electrons between the atoms, as in an electride, count as an atom's unless the density has a maximum there.", "The remaining notes are on the crystal's structure and ground state.", "Er is calculated as trivalent, with its 4f electrons held in the core, so their moment and levels are left out. Its PAW file is pslibrary's, regenerated with an added f projector that was set by agreement with VASP.", "r²SCAN puts the magnetic metals Cr, Fe and Co too low in energy beside many of their compounds, so one that has been made can seem unstable, most of all where that element is among its competing phases.", "r²SCAN can give a metal moments that are too large, or that the real one lacks, and can choose the wrong order."], "structure": {"cell": {"a": 12.247, "b": 3.606, "c": 10.703}, "sites": [["Er", "4c", 0.2079, 0.25, 0.0867], ["Fe", "4c", 0.1832, 0.25, 0.789], ["Fe", "4c", 0.1903, 0.25, 0.38], ["Fe", "4c", 0.4349, 0.25, 0.9632], ["Fe", "4c", 0.4763, 0.25, 0.2202], ["Fe", "4c", 0.4959, 0.25, 0.5891], ["P", "4c", 0.1165, 0.25, 0.5877], ["P", "4c", 0.3782, 0.25, 0.7615], ["P", "4c", 0.3795, 0.25, 0.4123]], "relaxed_in": "r²SCAN", "starting_structure": "a calculated one from the Materials Project"}, "values": {"mean_charges_e": {"Er": 1.62, "Fe": 0.41, "P": -1.22}, "charges_of_unlike_sites_e": {"Fe1": 0.36, "Fe2": 0.33, "Fe3": 0.34, "Fe4": 0.67, "Fe5": 0.35, "P1": -1.19, "P2": -1.21, "P3": -1.27}, "mean_basin_volumes_Å3": {"Er": 13.9, "Fe": 10.9, "P": 16.6}}, "ground_state": {"method": "r²SCAN", "program": "our DFT code", "energy_above_hull_meV_per_atom": 10, "magnetic_order_without_4f_moments": "antiferromagnetic"}, "run_times": {"this_property": ["Our DFT code, r²SCAN single point with Bader charges (36 atoms, 180 k-points, spin-polarised): 4.4 min on 16 vCPUs (AMD EPYC)."]}}